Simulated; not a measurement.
{"material": "amorphous B₁O₀.₆N₀.₆ on 4H-SiC", "family": "amorphous insulators on GaN and silicon carbide", "design": {"channel": "4H-SiC", "host": "B", "guest": null, "share": 0.4, "nitrogen": 0.5}, "what": "one periodic stack of amorphous B₁O₀.₆N₀.₆ and 4H-SiC(0001), with two interfaces", "formula": "B62C120H24N42O42Si120", "method": "Quenched from the melt with the learned potential PET-MAD, and partly relaxed in r²SCAN with the channel's inner planes held. The barriers use this stack's line-up, HSE06 edges for the channel, and dielectric-dependent PBE0 edges for the vibrating glass. The channel is two mirrored halves, whose backs are capped with hydrogen and face each other across a gap.", "check_against_measurements": {"summary": "Barriers for holes were compared with 18 photoemission values from three groups, mostly of simple oxides on GaN. A change of insulator within one group's values was 0.63 eV off, against 1.03 eV for predicting no change, but among the metal oxides alone it was hardly better than predicting no change. Barriers for electrons failed the same check (1.6 eV off, no better than no change), and oxynitrides, the interface's own dipole and the other properties are unchecked.", "properties": {"barrier for holes": {"bar": "missed, with an error in a change of 0.63 eV, where 0.5 was allowed and predicting no change gives 1.03", "least_change_taken_as_resolved": "0.65 eV"}}, "failed": {"barrier for electrons": "an error in a change of 1.63 eV, against a bar of 0.50 and 1.60 for predicting no change"}}, "known_limit": "Against 12 measured cases on GaN and SiC, ten of this method's conduction edges were within about 0.8 eV, as often high as low. MgO's was about 3 eV too low, and that of an oxide of Al and Ti 1.5 eV too high. So a change in the barrier for electrons between insulators was no better than predicting none.", "caveats": ["By our own rule, a cell is partly crystallised if its cations' strongest Bragg peak is over half a perfect crystal's. Glassy ones have 0.15 to 0.4 of it, and some lie between.", "The hybrid's gaps of these glasses can miss those of real films by about 2 eV either way. Silica's is 9.9 eV against a measured 8.9 (Afanas'ev and Stesmans, 2000), and MgO's barriers on GaN are 2.3 eV for holes and 0.1 for electrons, against a measured 1.2 and 2.8 (Supardan and colleagues, 2019)."], "quench_ps": 13.8, "partly_crystallised": false, "strongest_bragg_peak_of_the_cations": 0.238, "barriers_ev": {"electrons": 3.302, "holes": 0.46}, "r2scan_gap_at_one_k_point_ev": 1.054, "largest_force_left_ev_angstrom": 2.411, "structure_from_learned_potential": {"lattice_angstrom": [[9.228, 5.328, 0.0], [-9.228, 5.328, 0.0], [0.0, 0.0, 46.042]], "sites_fractional": [["Si", 0.9978, 0.5058, 0.5929], ["Si", 0.1653, 0.843, 0.595], ["Si", 0.9982, 0.9992, 0.5947], ["Si", 0.1755, 0.3405, 0.5962], ["Si", 0.3168, 0.665, 0.5969], ["Si", 0.3355, 0.1693, 0.6009], ["Si", 0.4964, 0.5068, 0.5943], ["Si", 0.6629, 0.836, 0.5871], ["Si", 0.5022, 0.014, 0.5933], ["Si", 0.6753, 0.3399, 0.595], ["Si", 0.8229, 0.6683, 0.5957], ["Si", 0.8281, 0.1631, 0.5973], ["C", 0.1634, 0.6735, 0.5806], ["C", 0.3335, 0.0077, 0.5818], ["C", 0.1684, 0.169, 0.5837], ["C", 0.3314, 0.5073, 0.581], ["C", 0.4933, 0.8352, 0.5843], ["C", 0.5008, 0.3367, 0.5845], ["C", 0.662, 0.669, 0.5798], ["C", 0.832, 0.002, 0.5811], ["C", 0.6724, 0.1731, 0.5802], ["C", 0.8318, 0.5072, 0.5806], ["C", 0.9934, 0.8319, 0.5816], ["C", 0.9998, 0.3323, 0.584], ["Si", 0.1662, 0.6679, 0.5402], ["Si", 0.3333, 0.0027, 0.5408], ["Si", 0.1681, 0.1672, 0.5416], ["Si", 0.3323, 0.5011, 0.5403], ["Si", 0.4976, 0.8328, 0.5403], ["Si", 0.4991, 0.3325, 0.5417], ["Si", 0.6662, 0.6663, 0.539], ["Si", 0.834, 0.0012, 0.5396], ["Si", 0.6684, 0.1687, 0.54], ["Si", 0.8331, 0.5017, 0.5401], ["Si", 0.9988, 0.8322, 0.5406], ["Si", 0.9996, 0.3322, 0.5414], ["C", 0.1667, 0.5, 0.527], ["C", 0.3333, 0.8333, 0.527], ["C", 0.1667, 1.0, 0.527], ["C", 0.3333, 0.3333, 0.527], ["C", 0.5, 0.6667, 0.527], ["C", 0.5, 0.1667, 0.527], ["C", 0.6667, 0.5, 0.527], ["C", 0.8333, 0.8333, 0.527], ["C", 0.6667, 1.0, 0.527], ["C", 0.8333, 0.3333, 0.527], ["C", 0.0, 0.6667, 0.527], ["C", 0.0, 0.1667, 0.527], ["Si", 0.1667, 0.5, 0.4858], ["Si", 0.3333, 0.8333, 0.4858], ["Si", 0.1667, 1.0, 0.4858], ["Si", 0.3333, 0.3333, 0.4858], ["Si", 0.5, 0.6667, 0.4858], ["Si", 0.5, 0.1667, 0.4858], ["Si", 0.6667, 0.5, 0.4858], ["Si", 0.8333, 0.8333, 0.4858], ["Si", 0.6667, 1.0, 0.4858], ["Si", 0.8333, 0.3333, 0.4858], ["Si", 0.0, 0.6667, 0.4858], ["Si", 0.0, 0.1667, 0.4858], ["C", 0.1667, 0.6667, 0.4721], ["C", 0.3333, 0.0, 0.4721], ["C", 0.1667, 0.1667, 0.4721], ["C", 0.3333, 0.5, 0.4721], ["C", 0.5, 0.8333, 0.4721], ["C", 0.5, 0.3333, 0.4721], ["C", 0.6667, 0.6667, 0.4721], ["C", 0.8333, 0.0, 0.4721], ["C", 0.6667, 0.1667, 0.4721], ["C", 0.8333, 0.5, 0.4721], ["C", 0.0, 0.8333, 0.4721], ["C", 0.0, 0.3333, 0.4721], ["Si", 0.1667, 0.6667, 0.4311], ["Si", 0.3333, 0.0, 0.4311], ["Si", 0.1667, 0.1667, 0.4311], ["Si", 0.3333, 0.5, 0.4311], ["Si", 0.5, 0.8333, 0.4311], ["Si", 0.5, 0.3333, 0.4311], ["Si", 0.6667, 0.6667, 0.4311], ["Si", 0.8333, 0.0, 0.4311], ["Si", 0.6667, 0.1667, 0.4311], ["Si", 0.8333, 0.5, 0.4311], ["Si", 0.0, 0.8333, 0.4311], ["Si", 0.0, 0.3333, 0.4311], ["C", 1.0, 0.5, 0.4176], ["C", 0.1667, 0.8333, 0.4176], ["C", 0.0, 0.0, 0.4176], ["C", 0.1667, 0.3333, 0.4176], ["C", 0.3333, 0.6667, 0.4176], ["C", 0.3333, 0.1667, 0.4176], ["C", 0.5, 0.5, 0.4176], ["C", 0.6667, 0.8333, 0.4176], ["C", 0.5, 1.0, 0.4176], ["C", 0.6667, 0.3333, 0.4176], ["C", 0.8333, 0.6667, 0.4176], ["C", 0.8333, 0.1667, 0.4176], ["Si", 1.0, 0.5, 0.3765], ["Si", 0.1667, 0.8333, 0.3765], ["Si", 0.0, 0.0, 0.3765], ["Si", 0.1667, 0.3333, 0.3765], ["Si", 0.3333, 0.6667, 0.3765], ["Si", 0.3333, 0.1667, 0.3765], ["Si", 0.5, 0.5, 0.3765], ["Si", 0.6667, 0.8333, 0.3765], ["Si", 0.5, 1.0, 0.3765], ["Si", 0.6667, 0.3333, 0.3765], ["Si", 0.8333, 0.6667, 0.3765], ["Si", 0.8333, 0.1667, 0.3765], ["C", 0.1667, 0.6667, 0.3628], ["C", 0.3333, 0.0, 0.3628], ["C", 0.1667, 0.1667, 0.3628], ["C", 0.3333, 0.5, 0.3628], ["C", 0.5, 0.8333, 0.3628], ["C", 0.5, 0.3333, 0.3628], ["C", 0.6667, 0.6667, 0.3628], ["C", 0.8333, 0.0, 0.3628], ["C", 0.6667, 0.1667, 0.3628], ["C", 0.8333, 0.5, 0.3628], ["C", 0.0, 0.8333, 0.3628], ["C", 0.0, 0.3333, 0.3628], ["H", 0.1667, 0.6667, 0.3395], ["H", 0.3333, 0.0, 0.3395], ["H", 0.1667, 0.1667, 0.3395], ["H", 0.3333, 0.5, 0.3395], ["H", 0.5, 0.8333, 0.3395], ["H", 0.5, 0.3333, 0.3395], ["H", 0.6667, 0.6667, 0.3395], ["H", 0.8333, 0.0, 0.3395], ["H", 0.6667, 0.1667, 0.3395], ["H", 0.8333, 0.5, 0.3395], ["H", 0.0, 0.8333, 0.3395], ["H", 0.0, 0.3333, 0.3395], ["Si", 0.9951, 0.4939, 0.0007], ["Si", 0.1747, 0.8344, 0.9985], ["Si", 0.9938, 0.9929, 0.0001], ["Si", 0.1743, 0.3368, 0.0007], ["Si", 0.3309, 0.6558, 0.9996], ["Si", 0.3338, 0.1644, 0.0069], ["Si", 0.5056, 0.5031, 0.0025], ["Si", 0.6677, 0.836, 0.0014], ["Si", 0.5064, 0.9936, 0.0006], ["Si", 0.6588, 0.3301, 0.0002], ["Si", 0.8419, 0.6628, 0.9997], ["Si", 0.8404, 0.1756, 0.9994], ["C", 0.166, 0.6635, 0.0123], ["C", 0.3394, 0.9993, 0.0132], ["C", 0.1643, 0.1626, 0.0125], ["C", 0.3379, 0.4992, 0.0151], ["C", 0.4969, 0.8252, 0.0146], ["C", 0.498, 0.3325, 0.0158], ["C", 0.6755, 0.6702, 0.0126], ["C", 0.8345, 0.0044, 0.0135], ["C", 0.6687, 0.167, 0.0124], ["C", 0.8286, 0.494, 0.0143], ["C", 0.0057, 0.8326, 0.0127], ["C", 0.0062, 0.3348, 0.014], ["Si", 0.1664, 0.6661, 0.0542], ["Si", 0.3344, 0.9993, 0.0554], ["Si", 0.1656, 0.1661, 0.0553], ["Si", 0.3339, 0.5006, 0.0555], ["Si", 0.499, 0.8314, 0.0551], ["Si", 0.4999, 0.3333, 0.0564], ["Si", 0.6687, 0.6677, 0.0546], ["Si", 0.8334, 0.0012, 0.0548], ["Si", 0.6676, 0.167, 0.0544], ["Si", 0.8323, 0.4988, 0.055], ["Si", 0.0009, 0.8326, 0.0544], ["Si", 0.0011, 0.3339, 0.0549], ["C", 0.1667, 0.5, 0.0682], ["C", 0.3333, 0.8333, 0.0682], ["C", 0.1667, 1.0, 0.0682], ["C", 0.3333, 0.3333, 0.0682], ["C", 0.5, 0.6667, 0.0682], ["C", 0.5, 0.1667, 0.0682], ["C", 0.6667, 0.5, 0.0682], ["C", 0.8333, 0.8333, 0.0682], ["C", 0.6667, 1.0, 0.0682], ["C", 0.8333, 0.3333, 0.0682], ["C", 0.0, 0.6667, 0.0682], ["C", 0.0, 0.1667, 0.0682], ["Si", 0.1667, 0.5, 0.1094], ["Si", 0.3333, 0.8333, 0.1094], ["Si", 0.1667, 1.0, 0.1094], ["Si", 0.3333, 0.3333, 0.1094], ["Si", 0.5, 0.6667, 0.1094], ["Si", 0.5, 0.1667, 0.1094], ["Si", 0.6667, 0.5, 0.1094], ["Si", 0.8333, 0.8333, 0.1094], ["Si", 0.6667, 1.0, 0.1094], ["Si", 0.8333, 0.3333, 0.1094], ["Si", 0.0, 0.6667, 0.1094], ["Si", 0.0, 0.1667, 0.1094], ["C", 0.1667, 0.6667, 0.1231], ["C", 0.3333, 0.0, 0.1231], ["C", 0.1667, 0.1667, 0.1231], ["C", 0.3333, 0.5, 0.1231], ["C", 0.5, 0.8333, 0.1231], ["C", 0.5, 0.3333, 0.1231], ["C", 0.6667, 0.6667, 0.1231], ["C", 0.8333, 0.0, 0.1231], ["C", 0.6667, 0.1667, 0.1231], ["C", 0.8333, 0.5, 0.1231], ["C", 0.0, 0.8333, 0.1231], ["C", 0.0, 0.3333, 0.1231], ["Si", 0.1667, 0.6667, 0.1641], ["Si", 0.3333, 0.0, 0.1641], ["Si", 0.1667, 0.1667, 0.1641], ["Si", 0.3333, 0.5, 0.1641], ["Si", 0.5, 0.8333, 0.1641], ["Si", 0.5, 0.3333, 0.1641], ["Si", 0.6667, 0.6667, 0.1641], ["Si", 0.8333, 0.0, 0.1641], ["Si", 0.6667, 0.1667, 0.1641], ["Si", 0.8333, 0.5, 0.1641], ["Si", 0.0, 0.8333, 0.1641], ["Si", 0.0, 0.3333, 0.1641], ["C", 1.0, 0.5, 0.1776], ["C", 0.1667, 0.8333, 0.1776], ["C", 0.0, 0.0, 0.1776], ["C", 0.1667, 0.3333, 0.1776], ["C", 0.3333, 0.6667, 0.1776], ["C", 0.3333, 0.1667, 0.1776], ["C", 0.5, 0.5, 0.1776], ["C", 0.6667, 0.8333, 0.1776], ["C", 0.5, 1.0, 0.1776], ["C", 0.6667, 0.3333, 0.1776], ["C", 0.8333, 0.6667, 0.1776], ["C", 0.8333, 0.1667, 0.1776], ["Si", 1.0, 0.5, 0.2187], ["Si", 0.1667, 0.8333, 0.2187], ["Si", 0.0, 0.0, 0.2187], ["Si", 0.1667, 0.3333, 0.2187], ["Si", 0.3333, 0.6667, 0.2187], ["Si", 0.3333, 0.1667, 0.2187], ["Si", 0.5, 0.5, 0.2187], ["Si", 0.6667, 0.8333, 0.2187], ["Si", 0.5, 1.0, 0.2187], ["Si", 0.6667, 0.3333, 0.2187], ["Si", 0.8333, 0.6667, 0.2187], ["Si", 0.8333, 0.1667, 0.2187], ["C", 0.1667, 0.6667, 0.2324], ["C", 0.3333, 0.0, 0.2324], ["C", 0.1667, 0.1667, 0.2324], ["C", 0.3333, 0.5, 0.2324], ["C", 0.5, 0.8333, 0.2324], ["C", 0.5, 0.3333, 0.2324], ["C", 0.6667, 0.6667, 0.2324], ["C", 0.8333, 0.0, 0.2324], ["C", 0.6667, 0.1667, 0.2324], ["C", 0.8333, 0.5, 0.2324], ["C", 0.0, 0.8333, 0.2324], ["C", 0.0, 0.3333, 0.2324], ["H", 0.1667, 0.6667, 0.2557], ["H", 0.3333, 0.0, 0.2557], ["H", 0.1667, 0.1667, 0.2557], ["H", 0.3333, 0.5, 0.2557], ["H", 0.5, 0.8333, 0.2557], ["H", 0.5, 0.3333, 0.2557], ["H", 0.6667, 0.6667, 0.2557], ["H", 0.8333, 0.0, 0.2557], ["H", 0.6667, 0.1667, 0.2557], ["H", 0.8333, 0.5, 0.2557], ["H", 0.0, 0.8333, 0.2557], ["H", 0.0, 0.3333, 0.2557], ["N", 0.3606, 0.2507, 0.9455], ["O", 0.9212, 0.6248, 0.7069], ["O", 0.1615, 0.9032, 0.8331], ["N", 0.565, 0.9212, 0.6632], ["O", 0.3842, 0.7714, 0.808], ["N", 0.8253, 0.1819, 0.6884], ["B", 0.8813, 0.149, 0.6615], ["B", 0.3984, 0.213, 0.7186], ["B", 0.6615, 0.6945, 0.8655], ["O", 0.322, 0.6194, 0.9637], ["O", 0.4066, 0.9581, 0.7755], ["O", 0.404, 0.5209, 0.8164], ["N", 0.0959, 0.9888, 0.7867], ["B", 0.9012, 0.0528, 0.756], ["N", 0.5856, 0.8763, 0.9189], ["B", 0.8949, 0.3377, 0.9481], ["O", 0.8776, 0.6558, 0.9644], ["B", 0.9553, 0.6011, 0.9507], ["O", 0.6079, 0.3246, 0.9653], ["B", 0.2408, 0.6689, 0.8059], ["O", 0.4491, 0.1455, 0.9089], ["N", 0.2792, 0.4519, 0.866], ["B", 0.6408, 0.6424, 0.6429], ["O", 0.4026, 0.1801, 0.6904], ["O", 0.8539, 0.9876, 0.9215], ["B", 0.2144, 0.704, 0.6976], ["N", 0.5028, 0.9585, 0.9639], ["O", 0.9408, 0.6287, 0.7571], ["B", 0.415, 0.8817, 0.6726], ["O", 0.5189, 0.6269, 0.8634], ["B", 0.9596, 0.5636, 0.685], ["O", 0.5327, 0.054, 0.6273], ["N", 0.8402, 0.9256, 0.774], ["O", 0.3022, 0.4854, 0.9192], ["B", 0.8956, 0.8581, 0.8772], ["N", 0.0407, 0.6788, 0.9245], ["B", 0.1304, 0.6017, 0.6454], ["N", 0.8644, 0.3368, 0.9181], ["B", 0.8536, 0.4253, 0.6438], ["O", 0.8535, 0.2097, 0.9638], ["B", 0.3583, 0.4066, 0.7034], ["N", 0.9943, 0.5125, 0.6298], ["B", 0.279, 0.4901, 0.9487], ["B", 0.2373, 0.0402, 0.8453], ["B", 0.9654, 0.68, 0.8984], ["O", 0.5144, 0.4866, 0.9671], ["B", 0.6328, 0.0361, 0.6425], ["O", 0.2269, 0.3682, 0.631], ["N", 0.2021, 0.3519, 0.9638], ["B", 0.0036, 0.6016, 0.7802], ["B", 0.7663, 0.7111, 0.8166], ["B", 0.8036, 0.304, 0.6951], ["N", 0.6567, 0.3518, 0.8173], ["B", 0.3041, 0.4082, 0.895], ["N", 0.7447, 0.7967, 0.8878], ["N", 0.8861, 0.3427, 0.8358], ["N", 0.333, 0.1517, 0.6386], ["B", 0.0403, 0.0352, 0.6556], ["O", 0.0491, 0.1453, 0.7563], ["B", 0.9414, 0.8934, 0.785], ["B", 0.5567, 0.3608, 0.8312], ["B", 0.4366, 0.0791, 0.882], ["N", 0.4974, 0.5331, 0.6317], ["N", 0.3381, 0.2926, 0.8936], ["B", 0.1856, 0.786, 0.9327], ["N", 0.6467, 0.7007, 0.7977], ["O", 0.2665, 0.651, 0.632], ["B", 0.22, 0.2456, 0.9468], ["O", 0.2845, 0.2474, 0.7772], ["B", 0.6164, 0.0293, 0.8631], ["B", 0.0057, 0.4708, 0.8236], ["B", 0.6155, 0.2502, 0.7319], ["N", 0.1099, 0.6305, 0.6751], ["B", 0.9704, 0.0353, 0.9389], ["B", 0.5861, 0.8972, 0.9498], ["B", 0.8722, 0.2064, 0.8441], ["B", 0.3421, 0.2416, 0.8621], ["N", 0.9636, 0.4784, 0.9636], ["N", 0.1616, 0.5572, 0.8292], ["B", 0.6514, 0.9883, 0.7501], ["N", 0.8527, 0.4231, 0.6745], ["N", 0.7915, 0.1212, 0.6352], ["B", 0.3882, 0.5792, 0.7416], ["B", 0.7906, 0.0655, 0.7079], ["B", 0.4992, 0.3561, 0.9584], ["B", 0.3585, 0.3571, 0.7573], ["B", 0.2425, 0.9833, 0.6508], ["B", 0.6497, 0.8575, 0.6748], ["O", 0.9968, 0.1288, 0.6673], ["B", 0.2295, 0.6863, 0.7519], ["O", 0.1672, 0.8683, 0.6294], ["O", 0.7455, 0.6705, 0.8454], ["N", 0.3568, 0.3154, 0.7269], ["O", 0.106, 0.1447, 0.9307], ["N", 0.2193, 0.8538, 0.9621], ["B", 0.4625, 0.0337, 0.7501], ["N", 0.9141, 0.7863, 0.8066], ["B", 0.2162, 0.5021, 0.8492], ["N", 0.4314, 0.5128, 0.7643], ["O", 0.7444, 0.9263, 0.6971], ["O", 0.8693, 0.5416, 0.8866], ["N", 0.1612, 0.6621, 0.7802], ["B", 0.7991, 0.3892, 0.8174], ["O", 0.3577, 0.685, 0.7499], ["O", 0.6619, 0.8509, 0.9663], ["B", 0.0696, 0.8905, 0.8116], ["N", 0.737, 0.0845, 0.8504], ["B", 0.3832, 0.2252, 0.9145], ["B", 0.4289, 0.4991, 0.8462], ["N", 0.6013, 0.8995, 0.7761], ["O", 0.3336, 0.9427, 0.6671], ["O", 0.7686, 0.6593, 0.6305], ["N", 0.4708, 0.1688, 0.7411], ["B", 0.4667, 0.8873, 0.9049], ["O", 0.7218, 0.3549, 0.6296], ["O", 0.6512, 0.7386, 0.6636], ["O", 0.3598, 0.5308, 0.7132], ["O", 0.9777, 0.9805, 0.6291], ["B", 0.4614, 0.8716, 0.7864], ["N", 0.3332, 0.8472, 0.9213], ["B", 0.493, 0.5793, 0.7936], ["B", 0.7229, 0.8839, 0.9087], ["O", 0.9427, 0.9732, 0.8596], ["N", 0.1568, 0.6963, 0.727], ["B", 0.3645, 0.2333, 0.6663], ["N", 0.3741, 0.115, 0.8596], ["N", 0.744, 0.3138, 0.722], ["N", 0.3595, 0.3672, 0.6734], ["O", 0.0034, 0.2094, 0.8453], ["O", 0.9827, 0.8035, 0.8865], ["B", 0.0063, 0.657, 0.7306], ["B", 0.3587, 0.4324, 0.6456], ["B", 0.8672, 0.4326, 0.9009], ["N", 0.4571, 0.3745, 0.8467], ["N", 0.7965, 0.0696, 0.7397], ["N", 0.9292, 0.5102, 0.8036], ["N", 0.4919, 0.9764, 0.8796], ["B", 0.0466, 0.1107, 0.8509], ["O", 0.5484, 0.9983, 0.7338], ["N", 0.1916, 0.145, 0.8476], ["B", 0.6908, 0.836, 0.7826], ["B", 0.3655, 0.9028, 0.9505], ["B", 0.1487, 0.1288, 0.7735], ["O", 0.1293, 0.9972, 0.6689], ["O", 0.9666, 0.974, 0.9653], ["O", 0.3597, 0.7706, 0.6928]]}, "structure_after_r2scan": {"lattice_angstrom": [[9.228, 5.328, 0.0], [-9.228, 5.328, 0.0], [0.0, 0.0, 46.042]], "sites_fractional": [["Si", 0.9979, 0.5032, 0.5938], ["Si", 0.1646, 0.8375, 0.5946], ["Si", 0.9989, 0.9959, 0.5943], ["Si", 0.1761, 0.3361, 0.5965], ["Si", 0.3162, 0.6605, 0.5973], ["Si", 0.3344, 0.1635, 0.6009], ["Si", 0.4963, 0.5024, 0.5948], ["Si", 0.6632, 0.8334, 0.5878], ["Si", 0.5016, 0.0098, 0.5937], ["Si", 0.6756, 0.3362, 0.5954], ["Si", 0.8238, 0.665, 0.5954], ["Si", 0.8276, 0.1594, 0.598], ["C", 0.1631, 0.6695, 0.5805], ["C", 0.3333, 0.0032, 0.5816], ["C", 0.1682, 0.1658, 0.5832], ["C", 0.3315, 0.5038, 0.5812], ["C", 0.4927, 0.8316, 0.5842], ["C", 0.5013, 0.3336, 0.5844], ["C", 0.6616, 0.6665, 0.5799], ["C", 0.8323, 0.9993, 0.5811], ["C", 0.6714, 0.1695, 0.5803], ["C", 0.8321, 0.5041, 0.5806], ["C", 0.9938, 0.8289, 0.5812], ["C", 0.0004, 0.3301, 0.5845], ["Si", 0.166, 0.667, 0.5404], ["Si", 0.3334, 0.0021, 0.541], ["Si", 0.168, 0.1667, 0.5417], ["Si", 0.3323, 0.5006, 0.5407], ["Si", 0.4976, 0.8321, 0.5404], ["Si", 0.4993, 0.332, 0.542], ["Si", 0.6661, 0.6662, 0.5393], ["Si", 0.8339, 0.0007, 0.5398], ["Si", 0.6683, 0.1682, 0.5403], ["Si", 0.8333, 0.5013, 0.5403], ["Si", 0.9988, 0.8316, 0.5406], ["Si", 0.9997, 0.3316, 0.5418], ["C", 0.1667, 0.5, 0.527], ["C", 0.3333, 0.8333, 0.527], ["C", 0.1667, 1.0, 0.527], ["C", 0.3333, 0.3333, 0.527], ["C", 0.5, 0.6667, 0.527], ["C", 0.5, 0.1667, 0.527], ["C", 0.6667, 0.5, 0.527], ["C", 0.8333, 0.8333, 0.527], ["C", 0.6667, 1.0, 0.527], ["C", 0.8333, 0.3333, 0.527], ["C", 0.0, 0.6667, 0.527], ["C", 0.0, 0.1667, 0.527], ["Si", 0.1667, 0.5, 0.4858], ["Si", 0.3333, 0.8333, 0.4858], ["Si", 0.1667, 1.0, 0.4858], ["Si", 0.3333, 0.3333, 0.4858], ["Si", 0.5, 0.6667, 0.4858], ["Si", 0.5, 0.1667, 0.4858], ["Si", 0.6667, 0.5, 0.4858], ["Si", 0.8333, 0.8333, 0.4858], ["Si", 0.6667, 1.0, 0.4858], ["Si", 0.8333, 0.3333, 0.4858], ["Si", 0.0, 0.6667, 0.4858], ["Si", 0.0, 0.1667, 0.4858], ["C", 0.1667, 0.6667, 0.4721], ["C", 0.3333, 0.0, 0.4721], ["C", 0.1667, 0.1667, 0.4721], ["C", 0.3333, 0.5, 0.4721], ["C", 0.5, 0.8333, 0.4721], ["C", 0.5, 0.3333, 0.4721], ["C", 0.6667, 0.6667, 0.4721], ["C", 0.8333, 0.0, 0.4721], ["C", 0.6667, 0.1667, 0.4721], ["C", 0.8333, 0.5, 0.4721], ["C", 0.0, 0.8333, 0.4721], ["C", 0.0, 0.3333, 0.4721], ["Si", 0.1667, 0.6667, 0.4311], ["Si", 0.3333, 0.0, 0.4311], ["Si", 0.1667, 0.1667, 0.4311], ["Si", 0.3333, 0.5, 0.4311], ["Si", 0.5, 0.8333, 0.4311], ["Si", 0.5, 0.3333, 0.4311], ["Si", 0.6667, 0.6667, 0.4311], ["Si", 0.8333, 0.0, 0.4311], ["Si", 0.6667, 0.1667, 0.4311], ["Si", 0.8333, 0.5, 0.4311], ["Si", 0.0, 0.8333, 0.4311], ["Si", 0.0, 0.3333, 0.4311], ["C", 1.0, 0.5, 0.4176], ["C", 0.1667, 0.8333, 0.4176], ["C", 0.0, 0.0, 0.4176], ["C", 0.1667, 0.3333, 0.4176], ["C", 0.3333, 0.6667, 0.4176], ["C", 0.3333, 0.1667, 0.4176], ["C", 0.5, 0.5, 0.4176], ["C", 0.6667, 0.8333, 0.4176], ["C", 0.5, 1.0, 0.4176], ["C", 0.6667, 0.3333, 0.4176], ["C", 0.8333, 0.6667, 0.4176], ["C", 0.8333, 0.1667, 0.4176], ["Si", 1.0, 0.5, 0.3765], ["Si", 0.1667, 0.8333, 0.3765], ["Si", 0.0, 0.0, 0.3765], ["Si", 0.1667, 0.3333, 0.3765], ["Si", 0.3333, 0.6667, 0.3765], ["Si", 0.3333, 0.1667, 0.3765], ["Si", 0.5, 0.5, 0.3765], ["Si", 0.6667, 0.8333, 0.3765], ["Si", 0.5, 1.0, 0.3765], ["Si", 0.6667, 0.3333, 0.3765], ["Si", 0.8333, 0.6667, 0.3765], ["Si", 0.8333, 0.1667, 0.3765], ["C", 0.1667, 0.6667, 0.3628], ["C", 0.3333, 0.0, 0.3628], ["C", 0.1667, 0.1667, 0.3628], ["C", 0.3333, 0.5, 0.3628], ["C", 0.5, 0.8333, 0.3628], ["C", 0.5, 0.3333, 0.3628], ["C", 0.6667, 0.6667, 0.3628], ["C", 0.8333, 0.0, 0.3628], ["C", 0.6667, 0.1667, 0.3628], ["C", 0.8333, 0.5, 0.3628], ["C", 0.0, 0.8333, 0.3628], ["C", 0.0, 0.3333, 0.3628], ["H", 0.1667, 0.6667, 0.3395], ["H", 0.3333, 0.0, 0.3395], ["H", 0.1667, 0.1667, 0.3395], ["H", 0.3333, 0.5, 0.3395], ["H", 0.5, 0.8333, 0.3395], ["H", 0.5, 0.3333, 0.3395], ["H", 0.6667, 0.6667, 0.3395], ["H", 0.8333, 0.0, 0.3395], ["H", 0.6667, 0.1667, 0.3395], ["H", 0.8333, 0.5, 0.3395], ["H", 0.0, 0.8333, 0.3395], ["H", 0.0, 0.3333, 0.3395], ["Si", 0.9928, 0.4929, 0.9999], ["Si", 0.1731, 0.8337, 0.9982], ["Si", 0.993, 0.993, 0.9999], ["Si", 0.1726, 0.3369, 0.001], ["Si", 0.3308, 0.6576, 0.0007], ["Si", 0.3339, 0.1657, 0.0015], ["Si", 0.5053, 0.5035, 0.0024], ["Si", 0.668, 0.8366, 0.0016], ["Si", 0.5046, 0.9935, 0.0002], ["Si", 0.6612, 0.3317, 0.0003], ["Si", 0.8404, 0.6625, 0.9993], ["Si", 0.8395, 0.1771, 0.9977], ["C", 0.1639, 0.6627, 0.0128], ["C", 0.3384, 0.001, 0.0126], ["C", 0.1647, 0.1625, 0.0123], ["C", 0.3377, 0.4993, 0.0156], ["C", 0.4974, 0.8266, 0.015], ["C", 0.4971, 0.3314, 0.0152], ["C", 0.6748, 0.6705, 0.0128], ["C", 0.8344, 0.006, 0.0135], ["C", 0.6685, 0.167, 0.0123], ["C", 0.8289, 0.4951, 0.0146], ["C", 0.0038, 0.8321, 0.0128], ["C", 0.0043, 0.3346, 0.0139], ["Si", 0.1659, 0.6659, 0.0541], ["Si", 0.3343, 0.0004, 0.0544], ["Si", 0.166, 0.1657, 0.0545], ["Si", 0.3339, 0.5002, 0.0556], ["Si", 0.499, 0.8316, 0.0551], ["Si", 0.4989, 0.3325, 0.0556], ["Si", 0.6686, 0.6676, 0.0545], ["Si", 0.8335, 0.0017, 0.0544], ["Si", 0.6673, 0.1668, 0.054], ["Si", 0.8322, 0.499, 0.0549], ["Si", 0.0009, 0.8327, 0.0541], ["Si", 0.0007, 0.3337, 0.0546], ["C", 0.1667, 0.5, 0.0682], ["C", 0.3333, 0.8333, 0.0682], ["C", 0.1667, 1.0, 0.0682], ["C", 0.3333, 0.3333, 0.0682], ["C", 0.5, 0.6667, 0.0682], ["C", 0.5, 0.1667, 0.0682], ["C", 0.6667, 0.5, 0.0682], ["C", 0.8333, 0.8333, 0.0682], ["C", 0.6667, 1.0, 0.0682], ["C", 0.8333, 0.3333, 0.0682], ["C", 0.0, 0.6667, 0.0682], ["C", 0.0, 0.1667, 0.0682], ["Si", 0.1667, 0.5, 0.1094], ["Si", 0.3333, 0.8333, 0.1094], ["Si", 0.1667, 1.0, 0.1094], ["Si", 0.3333, 0.3333, 0.1094], ["Si", 0.5, 0.6667, 0.1094], ["Si", 0.5, 0.1667, 0.1094], ["Si", 0.6667, 0.5, 0.1094], ["Si", 0.8333, 0.8333, 0.1094], ["Si", 0.6667, 1.0, 0.1094], ["Si", 0.8333, 0.3333, 0.1094], ["Si", 0.0, 0.6667, 0.1094], ["Si", 0.0, 0.1667, 0.1094], ["C", 0.1667, 0.6667, 0.1231], ["C", 0.3333, 0.0, 0.1231], ["C", 0.1667, 0.1667, 0.1231], ["C", 0.3333, 0.5, 0.1231], ["C", 0.5, 0.8333, 0.1231], ["C", 0.5, 0.3333, 0.1231], ["C", 0.6667, 0.6667, 0.1231], ["C", 0.8333, 0.0, 0.1231], ["C", 0.6667, 0.1667, 0.1231], ["C", 0.8333, 0.5, 0.1231], ["C", 0.0, 0.8333, 0.1231], ["C", 0.0, 0.3333, 0.1231], ["Si", 0.1667, 0.6667, 0.1641], ["Si", 0.3333, 0.0, 0.1641], ["Si", 0.1667, 0.1667, 0.1641], ["Si", 0.3333, 0.5, 0.1641], ["Si", 0.5, 0.8333, 0.1641], ["Si", 0.5, 0.3333, 0.1641], ["Si", 0.6667, 0.6667, 0.1641], ["Si", 0.8333, 0.0, 0.1641], ["Si", 0.6667, 0.1667, 0.1641], ["Si", 0.8333, 0.5, 0.1641], ["Si", 0.0, 0.8333, 0.1641], ["Si", 0.0, 0.3333, 0.1641], ["C", 1.0, 0.5, 0.1776], ["C", 0.1667, 0.8333, 0.1776], ["C", 0.0, 0.0, 0.1776], ["C", 0.1667, 0.3333, 0.1776], ["C", 0.3333, 0.6667, 0.1776], ["C", 0.3333, 0.1667, 0.1776], ["C", 0.5, 0.5, 0.1776], ["C", 0.6667, 0.8333, 0.1776], ["C", 0.5, 1.0, 0.1776], ["C", 0.6667, 0.3333, 0.1776], ["C", 0.8333, 0.6667, 0.1776], ["C", 0.8333, 0.1667, 0.1776], ["Si", 1.0, 0.5, 0.2187], ["Si", 0.1667, 0.8333, 0.2187], ["Si", 0.0, 0.0, 0.2187], ["Si", 0.1667, 0.3333, 0.2187], ["Si", 0.3333, 0.6667, 0.2187], ["Si", 0.3333, 0.1667, 0.2187], ["Si", 0.5, 0.5, 0.2187], ["Si", 0.6667, 0.8333, 0.2187], ["Si", 0.5, 1.0, 0.2187], ["Si", 0.6667, 0.3333, 0.2187], ["Si", 0.8333, 0.6667, 0.2187], ["Si", 0.8333, 0.1667, 0.2187], ["C", 0.1667, 0.6667, 0.2324], ["C", 0.3333, 0.0, 0.2324], ["C", 0.1667, 0.1667, 0.2324], ["C", 0.3333, 0.5, 0.2324], ["C", 0.5, 0.8333, 0.2324], ["C", 0.5, 0.3333, 0.2324], ["C", 0.6667, 0.6667, 0.2324], ["C", 0.8333, 0.0, 0.2324], ["C", 0.6667, 0.1667, 0.2324], ["C", 0.8333, 0.5, 0.2324], ["C", 0.0, 0.8333, 0.2324], ["C", 0.0, 0.3333, 0.2324], ["H", 0.1667, 0.6667, 0.2557], ["H", 0.3333, 0.0, 0.2557], ["H", 0.1667, 0.1667, 0.2557], ["H", 0.3333, 0.5, 0.2557], ["H", 0.5, 0.8333, 0.2557], ["H", 0.5, 0.3333, 0.2557], ["H", 0.6667, 0.6667, 0.2557], ["H", 0.8333, 0.0, 0.2557], ["H", 0.6667, 0.1667, 0.2557], ["H", 0.8333, 0.5, 0.2557], ["H", 0.0, 0.8333, 0.2557], ["H", 0.0, 0.3333, 0.2557], ["N", 0.3545, 0.2314, 0.953], ["O", 0.928, 0.5959, 0.7117], ["O", 0.1699, 0.9116, 0.8375], ["N", 0.5638, 0.9121, 0.6633], ["O", 0.4028, 0.7573, 0.8097], ["N", 0.8275, 0.171, 0.6892], ["B", 0.8801, 0.1374, 0.6626], ["B", 0.3985, 0.1902, 0.7183], ["B", 0.6663, 0.6982, 0.8659], ["O", 0.3256, 0.624, 0.9654], ["O", 0.4098, 0.9275, 0.7747], ["O", 0.4117, 0.4934, 0.8171], ["N", 0.1062, 0.9781, 0.7889], ["B", 0.9125, 0.0363, 0.7568], ["N", 0.5818, 0.8688, 0.9199], ["B", 0.9021, 0.3406, 0.9449], ["O", 0.8709, 0.6516, 0.9644], ["B", 0.9489, 0.5957, 0.9503], ["O", 0.6146, 0.3286, 0.9653], ["B", 0.2614, 0.6492, 0.8094], ["O", 0.4498, 0.1313, 0.9141], ["N", 0.2993, 0.4503, 0.8717], ["B", 0.6424, 0.6367, 0.6427], ["O", 0.3986, 0.16, 0.6896], ["O", 0.8511, 0.9898, 0.9224], ["B", 0.2179, 0.6791, 0.7], ["N", 0.5, 0.9572, 0.9637], ["O", 0.9491, 0.575, 0.762], ["B", 0.4132, 0.8679, 0.6732], ["O", 0.5272, 0.6404, 0.8594], ["B", 0.9634, 0.5455, 0.6875], ["O", 0.5328, 0.0468, 0.6276], ["N", 0.8508, 0.9051, 0.7736], ["O", 0.3254, 0.4977, 0.9226], ["B", 0.8978, 0.8587, 0.8793], ["N", 0.0362, 0.6727, 0.925], ["B", 0.131, 0.5943, 0.6466], ["N", 0.8941, 0.3416, 0.9145], ["B", 0.8546, 0.4204, 0.6447], ["O", 0.854, 0.2103, 0.9625], ["B", 0.3724, 0.3938, 0.704], ["N", 0.995, 0.5123, 0.6306], ["B", 0.2861, 0.4953, 0.9506], ["B", 0.2458, 0.0469, 0.85], ["B", 0.9586, 0.6702, 0.8988], ["O", 0.5166, 0.4873, 0.9669], ["B", 0.6324, 0.0293, 0.6432], ["O", 0.2298, 0.3576, 0.631], ["N", 0.2033, 0.3545, 0.9643], ["B", 0.02, 0.5613, 0.7854], ["B", 0.7768, 0.7012, 0.8188], ["B", 0.7998, 0.2896, 0.6956], ["N", 0.6818, 0.3558, 0.8277], ["B", 0.3242, 0.4111, 0.9], ["N", 0.7442, 0.7978, 0.8888], ["N", 0.9094, 0.3741, 0.8554], ["N", 0.3314, 0.1392, 0.6381], ["B", 0.0392, 0.0232, 0.6557], ["O", 0.0597, 0.1325, 0.7576], ["B", 0.9525, 0.8791, 0.7868], ["B", 0.5792, 0.3628, 0.841], ["B", 0.4386, 0.0726, 0.886], ["N", 0.4985, 0.5267, 0.632], ["N", 0.3533, 0.292, 0.901], ["B", 0.1792, 0.7761, 0.9332], ["N", 0.6575, 0.6827, 0.7987], ["O", 0.2661, 0.6422, 0.6321], ["B", 0.2166, 0.2425, 0.9489], ["O", 0.2972, 0.2305, 0.7774], ["B", 0.6269, 0.0376, 0.869], ["B", 0.0307, 0.4787, 0.8354], ["B", 0.6106, 0.2199, 0.7311], ["N", 0.1124, 0.6142, 0.6769], ["B", 0.9678, 0.0345, 0.9391], ["B", 0.5836, 0.8953, 0.9503], ["B", 0.8929, 0.2262, 0.8588], ["B", 0.3543, 0.2435, 0.8684], ["N", 0.9589, 0.4756, 0.9629], ["N", 0.1872, 0.56, 0.8357], ["B", 0.6635, 0.971, 0.751], ["N", 0.8533, 0.4111, 0.6751], ["N", 0.7915, 0.1135, 0.6355], ["B", 0.4094, 0.5636, 0.7427], ["B", 0.7959, 0.0555, 0.7092], ["B", 0.5018, 0.3551, 0.9604], ["B", 0.3722, 0.34, 0.7577], ["B", 0.2397, 0.9669, 0.6509], ["B", 0.6502, 0.8504, 0.6752], ["O", 0.9936, 0.1127, 0.668], ["B", 0.2418, 0.6513, 0.7546], ["O", 0.1654, 0.8554, 0.6289], ["O", 0.756, 0.6709, 0.848], ["N", 0.3674, 0.2992, 0.7269], ["O", 0.1055, 0.144, 0.9323], ["N", 0.2156, 0.849, 0.9623], ["B", 0.4652, 0.0048, 0.7495], ["N", 0.9263, 0.7759, 0.8092], ["B", 0.2414, 0.5078, 0.8559], ["N", 0.4489, 0.4944, 0.765], ["O", 0.743, 0.9161, 0.6975], ["O", 0.8716, 0.5335, 0.8859], ["N", 0.1758, 0.6207, 0.7835], ["B", 0.8243, 0.3994, 0.8305], ["O", 0.3774, 0.6682, 0.7516], ["O", 0.6622, 0.852, 0.9669], ["B", 0.0809, 0.8898, 0.8149], ["N", 0.755, 0.1034, 0.8593], ["B", 0.3863, 0.211, 0.9207], ["B", 0.4448, 0.4977, 0.8476], ["N", 0.6142, 0.8827, 0.7768], ["O", 0.3299, 0.9252, 0.6665], ["O", 0.7692, 0.6516, 0.6298], ["N", 0.4655, 0.1346, 0.7393], ["B", 0.4613, 0.8754, 0.906], ["O", 0.7243, 0.3494, 0.6295], ["O", 0.6567, 0.7369, 0.6625], ["O", 0.3823, 0.521, 0.7138], ["O", 0.9808, 0.9768, 0.6285], ["B", 0.4723, 0.8498, 0.7867], ["N", 0.3269, 0.8327, 0.9221], ["B", 0.5048, 0.558, 0.7949], ["B", 0.7203, 0.8815, 0.9097], ["O", 0.9516, 0.9795, 0.8633], ["N", 0.1623, 0.6527, 0.73], ["B", 0.3645, 0.2189, 0.6661], ["N", 0.3851, 0.1186, 0.8639], ["N", 0.74, 0.2985, 0.7222], ["N", 0.3644, 0.3541, 0.6734], ["O", 0.0225, 0.2285, 0.8583], ["O", 0.9786, 0.7969, 0.8886], ["B", 0.0119, 0.6099, 0.735], ["B", 0.3611, 0.4218, 0.6463], ["B", 0.8924, 0.4187, 0.8912], ["N", 0.4749, 0.3785, 0.854], ["N", 0.8083, 0.0558, 0.7406], ["N", 0.9514, 0.4897, 0.8121], ["N", 0.4906, 0.9694, 0.8816], ["B", 0.0604, 0.1223, 0.859], ["O", 0.5613, 0.98, 0.7341], ["N", 0.2032, 0.1532, 0.8544], ["B", 0.702, 0.817, 0.783], ["B", 0.3605, 0.8943, 0.9508], ["B", 0.1592, 0.1158, 0.7749], ["O", 0.1268, 0.9817, 0.6683], ["O", 0.9655, 0.9703, 0.9655], ["O", 0.362, 0.7589, 0.6939]]}, "definitions": "The barrier for holes is the channel's valence edge less the insulator's, and that for electrons is the insulator's conduction edge less the channel's. By our own rule, the glass's valence edge passes over one filled level for every 20 anions, which in oxides usually puts it 0.2 to 0.7 eV under the highest, and with nitrogen can put it further. Its conduction edge passes over up to as many empty levels that are spread over fewer than ten atoms.", "run_times": ["r²SCAN and HSE06 on the channel's crystal (8 atoms): 8 s on 16 vCPUs (Intel Xeon).", "melt, quench and vibrations of the glass with PET-MAD, 6 runs (143 atoms): 3,389 to 4,560 s each on 4 vCPUs (AMD EPYC).", "r²SCAN relaxation of the glass in the DFT code, 6 runs (143 atoms): 222 to 706 s each on 16 vCPUs (AMD EPYC).", "levels of the glass in the DFT code, once with HSE06 and twice with dielectric-dependent PBE0, 6 runs (143 atoms): 237 to 457 s each on 16 vCPUs (AMD EPYC, Intel Xeon).", "melt and quench of the insulator on the channel with PET-MAD, 10 runs (314 atoms): 1,373 to 3,285 s each on 16 vCPUs (AMD EPYC).", "r²SCAN relaxation of the stack in the DFT code, 10 runs (410 atoms): 186 to 609 s each on 16 vCPUs (Intel Xeon)."]}